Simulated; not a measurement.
{"formula": "Ca2MgBiSb", "space_group": "Cmc2_1", "property": "second-order optical susceptibility", "method": {"name": "r²SCAN perturbation theory to third order, for the electrons at low frequency with the ions held, on the structure from r²SCAN+rVV10", "program": "The DFT code, with our own scripts for the figures over directions", "known_error": "In our tests on CdTe, ZnGeP₂, GaAs and ZnO, whose gaps in r²SCAN are under 1.5 eV, the largest entries were 1.2, 1.2, 1.35 and 3.2 times those measured with infrared light (ZnO's by Zu et al., arXiv:2304.14532), and a smaller entry was far rougher."}, "notes": ["The response has local fields but no excitons, and keeps r²SCAN's own gap, which is about 0.6 eV on its k-mesh, though a mesh can miss the band edges.", "d is half of χ⁽²⁾, in Voigt's notation with x, y and z along a, b and c. Symmetry, and Kleinman's at low frequency, gives the entries that aren't listed, and all change sign in the inverted crystal.", "A powder's d is Kurtz and Perry's root mean square over orientations, which ignores phase matching. The largest d is a size, without its sign.", "If spin–orbit coupling, which this response leaves out, makes the real gap narrower than r²SCAN's is without it, the electrons' response is probably larger, and if it closes or inverts the gap these values don't hold.", "The tests that give the known error had no compound of Bi.", "The remaining notes are on the crystal's structure and ground state.", "The ground state's two gaps alone don't show whether spin–orbit coupling has inverted the bands.", "Without spin–orbit coupling, the gap in r²SCAN+rVV10 of a compound of Pb, Bi or Po can be far wider than the real one, as it is in PbTe and Bi₂Te₃.", "With spin–orbit coupling a gap in r²SCAN+rVV10 is usually too narrow, unless the bands are inverted, so it needn't be nearer the real one than the gap without."], "values": {"powder_d_pm_per_V": 18.0, "largest_d_with_pump_and_harmonic_polarised_alike_pm_per_V": 27.4, "light_polarised_for_that_d": "at θ = 52° from z and φ = 90° from x", "d_pm_per_V": {"d32": -22.3, "d31": 19.1, "d33": -8.19}, "refractive_indices_for_light_polarised": {"along a": 3.213, "along b": 3.241, "along c": 3.182}, "miller_ratio_pm_per_V": 0.022}, "structure": {"cell": {"a": 4.685, "b": 17.576, "c": 7.301}, "sites": [["Ca", "4a", 0, 0.0218, 0], ["Ca", "4a", 0, 0.1953, 0.3023], ["Mg", "4a", 0, 0.4012, 0.1681], ["Bi", "4a", 0, 0.1784, 0.777], ["Sb", "4a", 0, 0.4356, 0.7814]], "relaxed_in": "r²SCAN+rVV10", "starting_structure": "a calculated one from the Open Quantum Materials Database"}, "ground_state": {"method": "r²SCAN+rVV10", "program": "dft", "energy_above_hull_meV_per_atom": 0, "magnetic_order": "none"}, "notes_on_the_results": {"notes": ["Miller's ratio is the powder's d over the cube of the mean linear susceptibility. The run bounds its own numerical error at 0.36 pm/V in an entry of d."]}, "run_times": {"this_property": ["r²SCAN DFPT Raman tensors and χ⁽²⁾ with their ground state (10 atoms, 36 k-points, 576-point k-mesh for the density and further k-points of its own for the field's response): 17 min on 16 vCPUs (AMD EPYC)."]}}